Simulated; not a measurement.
{"formula": "WCrP2", "space_group": "Pmc2_1", "property": "relaxed structure and formation energy", "method": {"name": "r²SCAN", "program": "our DFT code", "known_error": "On magnetic metals in our tests, it missed measured formation enthalpies by 0.08 eV per atom and volumes by 2% on average. Its competing phases and elements may have used any of our builds. Put on one zero, their energies agreed within 0.13 meV per atom in nine of ten, but about one magnetic run in fifty ended in another state."}, "notes": ["A learned potential took the relaxation's first steps, and DFT finished it. No distortion of lower symmetry was looked for, except any that an order of spins or orbitals brings, so the crystal may be unstable against one.", "The values with spin–orbit coupling rest on a further run, with no atom moved and the spins started along c. All the others leave it out. In our tests on six compounds, our DFT code and VASP differed by 0.01 eV per atom on average in the coupling's effect on the formation energy.", "The hull is built from a list of measured and predicted phases of these elements, in the same method. Most of those were relaxed by a learned potential and then loosely by DFT, which in a few left the potential's cell as it was.", "In our tests the cohesive energies of 22 transition metals missed by 0.4 eV per atom on average, and a compound carries its elements' errors in proportion.", "The states at the Fermi level are averaged over about 0.1 eV.", "A label such as P1 counts that element's sites, in the structure's order.", "The formation energy is relative to bcc W, antiferromagnetic bcc Cr and black P (measured enthalpies usually start from red P or else from white P, which lies higher).", "The relaxed crystal is itself among the listed phases, one from the Materials Project.", "r²SCAN puts the magnetic metals Cr, Fe and Co too low in energy beside many of their compounds, so one that has been made can seem unstable, most of all where that element is among its competing phases. In our tests, the formation energies of CoSb, Co₂P, Zr₂Co, HfCo₂, FeGe, FeSi and Cr₃Si lay about 0.1 to 0.2 eV per atom above measured ones, but those of Pt's alloys with Cr or Fe (CrPt₃, FePt, FePt₃ and Fe₃Pt) lay about as far below.", "r²SCAN can give a metal moments that are too large, or that the real one lacks, and can choose the wrong order."], "caution": "Some of these results are doubtful; see the notes after them.", "structure": {"cell": {"a": 3.215, "b": 6.143, "c": 5.561}, "sites": [["W", "2a", 0, 0.0537, 0], ["Cr", "2b", 0.5, 0.44, 0.0129], ["P", "2a", 0, 0.3263, 0.3175], ["P", "2b", 0.5, 0.1964, 0.6926]], "relaxed_in": "r²SCAN", "before_relaxation": {"source": "a calculated one from the Materials Project", "space_group": "Pmc2_1", "cell": {"a": 3.172, "b": 6.082, "c": 5.51}, "sites": [["W", "2a", 0, 0.0574, 0], ["Cr", "2b", 0.5, 0.4349, 0.0179], ["P", "2a", 0, 0.3343, 0.3194], ["P", "2b", 0.5, 0.2016, 0.6867]]}}, "values": {"formation_energy_eV_per_atom": -0.436, "energy_above_hull_meV_per_atom": 78, "cohesive_energy_eV_per_atom": 4.99, "band_gap_eV": 0.0, "states_at_fermi_level_per_eV_per_atom": 0.49, "unenhanced_sommerfeld_coefficient_mJ_per_K2_per_mol_of_atoms": 1.15, "density_g_per_cm3": 9.01, "volume_Å3_per_atom": 13.73, "magnetic_order": "antiferromagnetic", "kind_of_order_is_decided_in_this_method": true, "net_moment_μB_per_formula_unit": 0.0, "formation_energy_with_spin_orbit_eV_per_atom": -0.424, "band_gap_with_spin_orbit_eV": 0.0, "states_at_fermi_level_with_spin_orbit_per_eV_per_atom": 0.49, "dimensions_of_bonding": 3, "is_polar": true, "nearest_neighbours_Å": {"Cr–P": 2.33, "W–P": 2.43}, "neighbours": {"W": "6 P at 2.43 to 2.55 Å, 4 W (2 at 2.86 and 2 at 3.21 Å) and 2 Cr at 2.87 Å [WP₆ octahedron, angles 67 to 105°]", "Cr": "6 P at 2.33 to 2.45 Å, 2 W at 2.87 Å and 2 Cr at 2.88 Å [CrP₆ octahedron, angles 69 to 110°]", "P1": "4 Cr (2 at 2.41 and 2 at 2.44 Å), 2 W at 2.43 and 2.55 Å and 2 P at 2.75 Å", "P2": "2 Cr at 2.33 and 2.45 Å, 4 W (2 at 2.47 and 2 at 2.50 Å) and 2 P at 2.75 Å"}, "lowest_mixture_of_other_formulas": [{"formula": "CrP", "space_group": "Pnma", "share_of_atoms": 0.5, "formation_energy_eV_per_atom": -0.571, "structure_is_from": "the Materials Project"}, {"formula": "WP", "space_group": "P-6m2", "share_of_atoms": 0.5, "formation_energy_eV_per_atom": -0.426, "structure_is_by_analogy": true}], "energy_above_that_mixture_meV_per_atom": 63}, "notes_on_the_results": {"notes": ["Through its 6 P, W shares faces with 2 W, edges with 2 W and 4 Cr, and corners with 4 W (W–P–W 120°) and 8 Cr. Through its 6 P, Cr shares faces with 2 Cr, edges with 4 W and 2 Cr, and corners with 8 W and 4 Cr (Cr–P–Cr 126°).", "The crystal lies 78 meV per atom above another structure of this formula, one from our own calculations in space group P6_3/mmc. That structure has a formation energy of −0.514 eV per atom and 14.4 Å³ per atom, and is listed with 8 atoms in its primitive cell. On its own mesh of k-points, that structure's gap is zero in r²SCAN (a full calculation may find another magnetic order, and a gap that differs by about 1 eV).", "Against the structure on which the magnetic orders were first compared, the lowest one's relaxation strains the crystal by up to 1.9% and shifts atoms by up to 0.05 Å."]}, "run_times": {"relaxation_and_ground_state": ["Our DFT code, r²SCAN single point, 6 runs (8 atoms): from 9 s (400 k-points, light settings) to 17 s (420 k-points, spin-polarised, light settings) on 4 vCPUs (AMD EPYC), summing to 88 s.", "Our DFT code, r²SCAN single point, 13 runs (spin-polarised): from 10 s (8 atoms, 400 k-points, light settings) to 27 s (16 atoms, 420 k-points) on 16 vCPUs (AMD EPYC), summing to 3.0 min.", "Our DFT code, r²SCAN relaxation, 5 runs: from 11 s (8 atoms, 350 k-points, 8 steps) to 50 s (16 atoms, 200 k-points, spin-polarised, 7 steps) on 16 vCPUs (AMD EPYC), summing to 2.5 min.", "Our DFT code, r²SCAN single point with band energies (16 atoms, 420 k-points, bands at 185 k-points, spin-polarised): 63 s on 16 vCPUs (AMD EPYC).", "Our DFT code, r²SCAN single point with density of states (16 atoms, 90 k-points, 720-point k-mesh for the density of states, spin-polarised): 17 s on 16 vCPUs (AMD EPYC).", "Our DFT code, r²SCAN+SOC single point with density of states (16 atoms, 90 k-points, 720-point k-mesh for the density of states): 55 s on 16 vCPUs (AMD EPYC).", "Together these used 2.2 vCPU-hours."]}}